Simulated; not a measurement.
{"formula": "In(NH3)F3", "space_group": "Aem2", "property": "refractive index and optical absorption", "method": {"name": "r²SCAN+rVV10 by independent particles, moved to HSE06's gap, without excitons, local fields, phonons or spin–orbit coupling", "program": "dft", "known_error": "In our tests on 54 crystals with direct gaps over 1.2 eV, it missed the refractive index measured below the gap by 3% on average, while Abbe numbers were about a quarter too high, and absorption near the edge was often only half the measured."}, "notes": ["Local fields would lower the index and the absorption most for light polarised perpendicular to its layers. In our tests on four layered semiconductors, that index less the one within the layers was 0.2 to 0.6 too high, so a large birefringence may be half the real one, and a small one many times too small or of the wrong sign.", "The onsets rest on HSE06's gap, which is too narrow in such halides, and leave out excitons, which lower a real edge and so take back part of that error. In our tests on five, that gap lay from 1.5 eV under the measured edge of absorption to 0.3 above it.", "The remaining notes are on the crystal's structure and ground state.", "The gap in r²SCAN+rVV10 is typically 20 to 30% too narrow, by our tests."], "values": {"refractive_index_at_long_wavelengths": 1.49, "electronic_permittivity": 2.22, "refractive_index_at_589_nm": 1.5, "refractive_index_at_589_nm_by_polarisation": {"along a": 1.49, "along b": 1.49, "along c": 1.51}, "birefringence_at_long_wavelengths": 0.016, "birefringence_at_589_nm": 0.018, "abbe_number": 72, "onset_of_direct_absorption_at_1_per_μm_eV": 6.81, "onset_above_band_gap_eV": 0.51, "onset_of_direct_absorption_at_10_per_μm_eV": 7.49, "direct_absorption_at_589_nm_per_μm": 0, "efficiency_of_an_ideal_solar_cell_0.5_μm_thick_by_direct_absorption_percent": 0.0}, "structure": {"cell": {"a": 5.917, "b": 5.908, "c": 9.71}, "sites": [["In", "4c", 0.2504, 0.25, 0], ["N", "4c", 0.2161, 0.25, 0.222], ["H", "4c", 0.0478, 0.25, 0.2477], ["H", "8d", 0.2878, 0.109, 0.2641], ["F", "4a", 0, 0, 0.4836], ["F", "4b", 0.5, 0, -0.0026], ["F", "4c", 0.2626, 0.25, 0.7899]], "relaxed_in": "r²SCAN+rVV10", "starting_structure": "a guess, made by putting other elements into another crystal's structure, and relaxing or resizing it with learned potentials"}, "ground_state": {"method": "r²SCAN+rVV10", "program": "dft", "energy_above_hull_meV_per_atom": 0, "magnetic_order": "none"}, "notes_on_the_results": {"notes": ["Every transition is moved up by 1.23 eV, which makes the least direct gap 6.30 eV, as in HSE06. That is also its band gap.", "The transition across r²SCAN+rVV10's least direct gap, at Γ, is weak: its Kane energy 2|p|²/m is 0.07 eV, as a mean over polarisations (0.22 along a, 0.00 along b and 0.00 along c). The first transition at that point whose mean Kane energy is 1 eV or more lies 0.44 eV higher.", "Direct absorption that is under 1 per μm, but can still matter in a thick piece, begins at the least direct gap of 6.30 eV.", "Some polarisation reaches 1 per μm at 6.75 eV, and at 6.94 eV all of them do, a spread of 0.18 eV. By axis, it is first reached at 6.91 eV along a, 6.94 eV along b and 6.75 eV along c.", "Up to 13 eV, the mean ε₂, smoothed by 0.1 eV, has peaks of 1.2 at 9.2 eV, 1.9 at 11.2 eV and 1.7 at 12.1 eV."]}, "run_times": {"this_property": ["HSE06 single point with band energies (16 atoms, 36 k-points, bands at 3 k-points): 15 s on 16 vCPUs (AMD EPYC).", "r²SCAN+rVV10 single point with independent-particle optics (16 atoms, 90 k-points, 83 bands, k·p interpolation between the k-points): 29 s on 4 vCPUs (AMD EPYC).", "r²SCAN+rVV10 single point with independent-particle optics (16 atoms, 90 k-points, 1 k-point for the optics, 28 empty bands): 26 s on 4 vCPUs (Intel Xeon).", "Together these used 7.7 vCPU-minutes."]}}